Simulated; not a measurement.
{"formula": "BaSr2MgSi2O8", "space_group": "P-3m1", "property": "point defect", "of": {"defect": "O vacancy", "site": ["O", "6i", 0.1751, 0.8249, 0.6771]}, "method": {"name": "DD-RSH-CAM supercell at one k-point, with the atoms held where r²SCAN left them after a search in PBEsol, and corrected for its size", "program": "VASP 6.6.1, with our DFT code for the band gap and the permittivities, and pydefect 0.10.1 for the correction", "known_error": "Seven anion vacancies' levels were 0.2 eV from measured ones on average."}, "notes": ["Charges from +2 to −2 were calculated, in a supercell of 84 atoms whose images lie 9.5 Å apart. There, at one mean-value k-point, away from Γ, VASP relaxed twelve defect structures with PBEsol, and then, with r²SCAN, the best at each charge that the defect held. A relaxation stops, often at its first step in the second functional, once it is predicted to gain under 4 meV more in the first or 8 meV in the second, and that gain is counted. One that runs out of steps may have up to 50 meV left. The size correction (after Kumagai and Oba) uses a static permittivity of 9.8 to 18.4 by axis. Of two sites it is on the one that is lowest at a charge of +2, by 1.23 eV in PBEsol. Its other charges were started only there, and on another site its levels may differ.", "Only the nearest neighbours are listed, so longer bonds may be left out.", "In our tests on nine oxides of Zn, Cd or main-group metals, DD-RSH-CAM's gap was always wider than the measured one, by 0.7 eV on average. So this gap may be too wide, and levels may lie nearer one edge or both than is given.", "The remaining notes are on the crystal's structure and ground state.", "The gap in r²SCAN is typically 20 to 30% too narrow, by our tests."], "caution": "Some of these results are doubtful; see the notes after them.", "structure": {"cell": {"a": 5.495, "c": 7.02}, "sites": [["Ba", "1a", 0, 0, 0], ["Sr", "2d", "1/3", "2/3", 0.3381], ["Mg", "1b", 0, 0, 0.5], ["Si", "2d", "1/3", "2/3", 0.7706], ["O", "2d", "1/3", "2/3", 0.9988], ["O", "6i", 0.1751, 0.8249, 0.6771]], "relaxed_in": "r²SCAN", "starting_structure": "a calculated one from the Materials Project"}, "values": {"host_band_gap_eV": 8.55, "stable_charges": [2, 0, -2], "further_charges_may_be_stable": true, "transition_levels": [{"charges": "+2/0", "above_valence_band_eV": 4.81, "below_conduction_band_eV": 3.75}, {"charges": "0/-2", "above_valence_band_eV": 7.71, "below_conduction_band_eV": 0.84}]}, "ground_state": {"method": "r²SCAN", "program": "our DFT code", "energy_above_hull_meV_per_atom": 0, "magnetic_order": "none"}, "notes_on_the_results": {"notes": ["VASP then ran DD-RSH-CAM on five of the defect's structures and on the perfect cell, with the atoms held. Those are the states that were stable in r²SCAN or might become so, and the hybrid hasn't tested any other charge. The valence-band top is the perfect cell's highest level, moved by r²SCAN's step from its k-point to the true top, and the gap of 8.6 eV is DD-RSH-CAM's by our DFT code. DD-RSH-CAM's share of exact exchange falls from 100% at short range to 32% at long range, which is the inverse of the crystal's electronic permittivity, and is half way between at 0.3 Å.", "As the Fermi level rises through the gap, the defect's charge seems to go from +2 to 0, then −2. (+2/0) lies 4.81 eV above the valence-band top and 3.75 eV below the conduction-band bottom. It takes more than one electron at once (negative U), and there the charge +1 lies 0.32 eV higher. (0/−2) lies 7.71 eV above the valence-band top and 0.84 eV below the conduction-band bottom. It takes more than one electron at once, but there the charge −1 lies 0.07 eV higher, so near that a negative U isn't shown.", "Counting from the valence-band top, the study from r²SCAN's energies, in HSE06's gap of 6.7 eV, has (+2/0) at 3.39 eV; (0/−2) at 6.32 eV. That puts (+2/0) 3.27 eV and (0/−2) 0.34 eV below HSE06's conduction-band bottom.", "At a charge of +2, its nearest Si (at first 1.64 Å away) moves about 0.9 Å outwards. At a charge of 0, its nearest Si (at first 1.64 Å away) moves about 0.15 Å inwards. At a charge of −2, one O atom nearby moves 1.2 Å away from the site, and then has 1 Si at 1.71 Å and 1 Sr at 2.48 Å, while one other O atom moves 0.6 Å towards the site.", "At a charge of −2, DD-RSH-CAM leaves a force of 0.9 eV/Å, net of any in the perfect cell, on an atom, so that state might gain up to some tenths of an eV by relaxing.", "The study in r²SCAN has these doubts, which the hybrid hasn't tested. A separate search, for the crystal's neutral vacancies, which our DFT code relaxed from a learned potential's guesses, found this defect lower, with a formation energy at the valence-band top of 0.79 eV at a charge of 0, though perhaps on another site. So a stable charge or a level may be missing or wrong here."]}, "run_times": {"this_property": ["Our DFT code, r²SCAN DFPT permittivity and Born charges with their ground state (14 atoms, 72 k-points, further k-points of its own for the field's response): 10 s on 16 vCPUs (AMD EPYC).", "Our DFT code, RPA@r²SCAN dielectric matrix at one q-point with its ground state (14 atoms, 9 k-points, 766 empty bands, 150 eV screening cutoff): 14 s on 16 vCPUs (AMD EPYC).", "Our DFT code, DD-RSH-CAM single point (14 atoms, 36 k-points): 18 s on 16 vCPUs (AMD EPYC).", "Our DFT code, r²SCAN single point (14 atoms, 72 k-points): 6 s on 4 vCPUs (AMD EPYC).", "Our DFT code, HSE06 single point (14 atoms, 36 k-points): 16 s on 16 vCPUs (AMD EPYC).", "Our DFT code, r²SCAN single point with band energies (14 atoms, 108 k-points, bands at 4 k-points): 10 s on 4 vCPUs (AMD EPYC).", "Our DFT code, r²SCAN DFPT Γ-point phonons, permittivity and Born charges with their ground state (14 atoms, 72 k-points, further k-points of its own for the field's response): 21 s on 16 vCPUs (AMD EPYC).", "pydefect, finite-size charge corrections, 17 runs: 2 to 5 s each on 4 vCPUs, summing to 56 s.", "Its runs, timed or not, include those on the perfect crystal, and the semilocal search for the defect's structures."]}}